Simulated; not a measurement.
{"formula": "Er2O2(CN2)", "space_group": "P-3m1", "property": "Seebeck coefficient against doping and temperature", "of": {"carriers": "holes"}, "method": {"name": "Boltzmann equation at a constant relaxation time, on r²SCAN's bands with spin–orbit coupling", "program": "VASP 6.6.1 and BoltzTraP2 26.3.1", "known_error": "In our only tests with gaps over 1 eV in r²SCAN, on three oxides and TiCoSb, whose gaps reach 2.2 eV, it fell short of all 14 measured coefficients, typically by a third."}, "notes": ["The bands are VASP's, with its own PAW files, since our DFT code can't give spin–orbit coupling with the PAW files that we made to hold 4f in the core. So their gap without the coupling can differ from the ground state's.", "BoltzTraP2 interpolated the bands from 138 k-points that symmetry leaves distinct, and misses further points near the edges by about 1 meV.", "Each mass is that of one parabolic band with as many holes and the same conductivity or Seebeck coefficient.", "The values without an axis are for grains of all orientations side by side.", "While one sign of carrier conducts, the coefficient depends on how the relaxation time changes with energy, and not on its length. The second set of values has scattering in proportion to the density of states, which in doped crystals missed measurements by more, nearly always falling short, and sometimes had the wrong sign.", "Doping only moves the Fermi level in the static crystal's bands, which is crude at 10²¹ per cm³. Phonon drag and polarons are left out, and whether the crystal can be so doped or so heated isn't calculated.", "The remaining notes are on the crystal's structure and ground state.", "Er is calculated as trivalent, with its 4f electrons held in the core, so their moment and levels are left out. Its PAW file is pslibrary's, regenerated with an added f projector that was set by agreement with VASP.", "The gap in r²SCAN is usually too narrow, but the 4f levels that are left out, above all Pr's and Tb's, can really lie inside a wide gap, and make the real one narrower still."], "caution": "Some of these results are doubtful; see the notes after them.", "values": {"net_doping_per_cm3": [1e+18, 1e+19, 1e+20, 1e+21], "seebeck_coefficient_microvolt_per_K": {"300 K": [722, 524, 326, 136], "600 K": [794, 596, 398, 203], "900 K": [836, 637, 439, 242]}, "seebeck_coefficient_with_scattering_by_density_of_states_microvolt_per_K": {"300 K": [688, 489, 292, 107], "600 K": [759, 561, 363, 171], "900 K": [799, 600, 402, 206]}, "seebeck_coefficient_by_axis_microvolt_per_K": {"a": {"300 K": [718, 520, 321, 131], "600 K": [784, 585, 387, 190], "900 K": [818, 620, 421, 223]}, "c": {"300 K": [736, 538, 340, 152], "600 K": [824, 626, 428, 233], "900 K": [874, 675, 477, 280]}}, "conductivity_over_relaxation_time_1e18_per_ohm_m_s": {"300 K": [0.0079, 0.079, 0.8, 8.9], "600 K": [0.0087, 0.087, 0.88, 9.0], "900 K": [0.0088, 0.088, 0.88, 8.8]}, "conductivity_over_relaxation_time_by_axis_1e18_per_ohm_m_s": {"a": {"300 K": [0.0092, 0.092, 0.93, 10], "600 K": [0.0096, 0.096, 0.96, 9.7], "900 K": [0.009, 0.09, 0.9, 8.8]}, "c": {"300 K": [0.0053, 0.053, 0.54, 6.5], "600 K": [0.007, 0.07, 0.7, 7.7], "900 K": [0.0082, 0.082, 0.83, 8.7]}}, "fermi_level_below_the_valence_band_top_eV": {"300 K": [-0.15, -0.09, -0.03, 0.06], "600 K": [-0.35, -0.23, -0.11, 0.03], "900 K": [-0.57, -0.39, -0.21, -0.01]}, "conductivity_mass_in_electron_masses": {"300 K": [3.6, 3.6, 3.5, 3.2], "600 K": [3.2, 3.2, 3.2, 3.1], "900 K": [3.2, 3.2, 3.2, 3.2]}, "seebeck_mass_in_electron_masses": {"300 K": [5.9, 5.9, 5.8, 5.3], "600 K": [5.1, 5.1, 5.1, 4.9], "900 K": [4.7, 4.7, 4.7, 4.6]}, "highest_power_factor_over_relaxation_time_1e10_W_per_m_K2_s": {"300 K": 16, "600 K": 37, "900 K": 52}, "doping_at_that_power_factor_per_cm3": {"300 K": 1e+21, "600 K": 1e+21, "900 K": 1e+21}, "seebeck_coefficient_at_that_power_factor_microvolt_per_K": {"300 K": 139, "600 K": 203, "900 K": 242}, "gap_of_these_bands_eV": 4.39}, "structure": {"cell": {"a": 3.656, "c": 8.11}, "sites": [["Er", "2d", "1/3", "2/3", 0.3237], ["C", "1a", 0, 0, 0], ["O", "2d", "1/3", "2/3", 0.6025], ["N", "2c", 0, 0, 0.1512]], "relaxed_in": "r²SCAN", "starting_structure": "a calculated one from the Materials Project"}, "ground_state": {"method": "r²SCAN", "program": "our DFT code", "energy_above_hull_meV_per_atom": 0, "magnetic_order_without_4f_moments": "none"}, "notes_on_the_results": {"notes": ["The bands have a gap of 4.39 eV, against a gap of 4.41 eV without spin–orbit coupling. The 4f electrons of Er are held in the core. That leaves out their moments, which would scatter the carriers, and their levels, which may lie in the gap and trap them.", "Within 0.3 eV of their top, the valence bands have maxima at Γ (one valley) and at Γ (one valley, 0.07 eV lower).", "The highest power factor is sought among the dopings of 10¹⁷ to 10²¹ per cm³ that give the coefficient the carriers' own sign, and leave the Fermi level within 0.5 eV of the gap. At 600 and 900 K it is still rising at one of those limits.", "The remaining notes are on the crystal's structure and ground state.", "An estimate puts this formula's other structure higher. It rests on a stored DFT result in VASP's r²SCAN, shifted by a fit to the scale of our DFT code's r²SCAN. Only the shift depends on a structure that a learned potential relaxed."]}, "run_times": {"this_property": ["VASP, r²SCAN single point, 2 runs (7 atoms): 37 s (75 k-points, light settings) and 76 s (243 k-points) on 4 vCPUs (AMD EPYC).", "VASP, r²SCAN single point with band energies, 3 runs (7 atoms, 144 k-points): from 53 s (bands at 21 k-points) to 1.9 min (bands at 154 k-points) on 4 vCPUs (AMD EPYC), summing to 3.7 min.", "VASP, r²SCAN+SOC single point with band energies, 2 runs (7 atoms, 144 k-points): 4.4 min (bands at 58 k-points) and 6.1 min (bands at 104 k-points) on 16 vCPUs (AMD EPYC).", "BoltzTraP2, band interpolation and Boltzmann transport (7 atoms, 10 bands, 138 irreducible k-points): 7 s on 4 vCPUs (AMD EPYC).", "BoltzTraP2, band interpolation and search for valleys (7 atoms, 10 bands, 138 irreducible k-points): 3 s on 4 vCPUs (AMD EPYC).", "Together these used 3.2 vCPU-hours."]}}